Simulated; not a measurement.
{"formula": "LaYMgZn", "space_group": "P4mm", "property": "magnetic moments under pressure", "method": {"name": "r²SCAN, from cells of slightly less and more volume with the shape and atoms relaxed, at 0 K", "program": "dft", "known_error": "In our tests of r²SCAN on three strongly magnetic metals, the net moment's fall with pressure was within 12% of the measured one in two of them, but three times too small in YFe₂, and in 29 crystals whose d ln m/d ln V was 1 or more, another meta-GGA found no magnetic order in half, and typically differed by a factor of two in the rest."}, "caution": "The crystal's structure or ground state is in some doubt; see the notes after the results.", "structure": {"cell": {"a": 3.683, "c": 7.965}, "sites": [["La", "1a", 0, 0, 0], ["Y", "1a", 0, 0, 0.4452], ["Mg", "1b", 0.5, 0.5, 0.7045], ["Zn", "1b", 0.5, 0.5, 0.2497]], "relaxed_in": "r²SCAN", "starting_structure": "a calculated one from the Alexandria database"}, "values": {"log_moment_slope_with_log_volume": 5.41, "hydrostatic_bulk_modulus_GPa": 44.0}, "ground_state": {"method": "r²SCAN", "program": "dft", "energy_above_hull_meV_per_atom": 24, "magnetic_order": "ferromagnetic"}, "notes_on_the_results": {"notes": ["With 2% less and more volume (steps of 0.02 in ln V), and the shape and atoms relaxed, in the same magnetic order, the pressure changes by +0.91 and −0.85 GPa, which is a bulk modulus of 44.0 GPa. Each 1% of volume changes a by 0.29% and c by 0.43%.", "The integral of the spin density's size, which is 0.09 μB per atom, changes by −12.06% when squeezed and by +9.56% when stretched, so d ln m/d ln V is 5.41. The net moment changes by −0.026 and +0.020 μB per formula unit.", "The remaining notes are on the crystal's structure and ground state.", "DFT often gives a metal weak moments that the real one lacks, so this one's may not be real."]}, "run_times": {"this_property": ["r²SCAN relaxation in a fixed cell, 5 runs (4 atoms, 1,960 k-points, spin-polarised): from 20 s (1 step) to 43 s (4 steps) on 16 vCPUs (AMD EPYC), summing to 2.5 min."]}}